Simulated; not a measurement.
{"subject": "Segregation of Pt to the coincidence interface of Cu(111) with Si-terminated 3C-SiC(111)", "series": ["Guests at the coincidence interface of Cu(111) with Si-terminated 3C-SiC(111), in which the guest changes", "Pt at the interfaces of Cu (fcc), in which the other material or the faces that meet changes"], "method": "Plane-wave PAW r²SCAN, at a cutoff of 570 eV, with no spin–orbit coupling, zero-point energy or entropy. The periodic cell has 163 sites and one guest for every 0.72 nm² of the interface, 9.1 Å from its images. Its size is fixed, and its second interface, whose atoms are held, is 14.4 Å away across the Cu. The learned potential PET-MAD proposed forms at the interface from 25 starts. r²SCAN relaxed 7 of those forms, mostly the likeliest to be lowest. The perfect crystal, in a cell of 108 sites, was searched likewise. The starts had the guest both on sites and in holes, and an atom that it replaces goes to the perfect crystal. A guest beside a vacancy wasn't tried, and a large one may lie lower there. Nor was it tried on the sites of the SiC or inside that, where it may lie lower. Relaxations ran to 0.015 eV/Å, looser than the program's default, on 6 k-points with a Gaussian smearing of 0.25 eV. Each energy is a single point on 34 k-points, at a smearing of 0.15 eV, with a search for lower electronic states, extrapolated to no smearing. In those the program solves a few k-points and interpolates to the rest, which isn't its default, and the search's trials take a coarser mesh. The other cells' meshes are about as dense. The other methods are such single points on r²SCAN's lowest structures, scaled to their own volume of Cu: PBEsol (390 eV, lengths × 0.9964) and RPBE (390 eV, lengths × 1.0269). Neighbours are an element's atoms up to 1.25 times as far as its nearest. A segregation energy is a form's energy less that of the guest's lowest form in the perfect crystal, so a negative one means that the interface binds it. Whether the guest would dissolve or precipitate isn't tested.", "known_errors": "In our tests on 6 cases at interfaces, twice the area moved the lowest segregation energy by 0.04 eV on average (8% of the mean size, and at most 0.11 eV), and the change in the work of separation by 0.07 eV on average (8% of the mean size, and at most 0.18 eV). Harder searches on other potentials found a form over 0.05 eV lower, in the bulk or at the interface, in none of 20 random cases, and on the faces in 4 of 20. None of those tests had a compound wire or SiO2. ", "lab_check": "Too few measurements could be compared to pass or fail our segregation energies at interfaces. Against the only one, a loosely measured enthalpy at Al's interface with Al₂O₃, r²SCAN bound the guest too weakly, by 57% of the measured size.", "clean_interface": {"method": "r²SCAN", "surface_cells_of_wire_and_partner": [13, 9], "angle_between_their_shortest_lattice_vectors_deg": 13.9, "wire_strain_percent": 0, "partner_principal_strains_percent": [-1.4, -1.4], "wire_thickness_A": 14.4, "partner_thickness_A": 10.3, "wire_atoms_in_a_full_layer": 13, "wire_atoms_added_at_the_interface": 0, "wires_outer_layers": [{"atoms": 13, "spacing_from_the_partners_first_layer_A": 2.2}], "pairs_across_the_interface": {"Cu-C": {"shortest_A": 2.81}, "Cu-Si": {"shortest_A": 2.33, "within_2.92_A": {"pairs_per_nm2": 26.4, "mean_A": 2.55}}}, "work_of_separation_J_m2": 3.3, "work_of_parting_one_layer_within_the_wire_J_m2": 2.95, "found_by": "learned potentials' searches over translations and the number of the wire's atoms, with the lowest forms relaxed in r²SCAN. The orientation and termination were chosen, and the interface was kept sharp."}, "in_the_perfect_crystal": [{"form": "in place of Cu", "r²SCAN": {"site_without_the_guest": {"neighbours": "12 Cu at a mean 2.53 Å", "Voronoi_volume_A3": 11.4}, "guest_to_neighbours_A": {"Cu": [2.57, 2.57, 2.57, 2.57, 2.57, 2.58, 2.58, 2.58, 2.58, 2.58, 2.58, 2.58]}, "guest_Voronoi_volume_A3": 12.1, "largest_move_of_the_host_A": 0.05, "guest_Bader_charge_e": -0.74, "guest_Hirshfeld_moment_muB": 0.0}, "PBEsol": {"guest_Hirshfeld_moment_muB": 0.0}, "RPBE": {"guest_Hirshfeld_moment_muB": 0.0}}], "at_the_interface": [{"form": "in place of Cu, 1.2 Å from the plane", "such_places_per_nm2": 1.39, "r²SCAN": {"site_without_the_guest": {"neighbours": "1 Si at a mean 2.33 Å and 9 Cu at a mean 2.52 Å", "Voronoi_volume_A3": 11.9}, "guest_to_neighbours_A": {"Si": [2.33], "Cu": [2.56, 2.56, 2.56, 2.57, 2.57, 2.57, 2.57, 2.57, 2.58]}, "guest_Voronoi_volume_A3": 12.6, "largest_move_of_the_host_A": 0.07, "guest_Bader_charge_e": -1.16, "guest_Hirshfeld_moment_muB": 0.0, "segregation_energy_eV": -0.5}, "PBEsol": {"guest_Hirshfeld_moment_muB": 0.0}, "RPBE": {"guest_Hirshfeld_moment_muB": 0.0}}, {"form": "in place of Cu, 1.1 Å from the plane", "such_places_per_nm2": 4.17, "r²SCAN": {"site_without_the_guest": {"neighbours": "1 Si at a mean 2.38 Å, 9 Cu at a mean 2.53 Å and 3 C at a mean 3.47 Å", "Voronoi_volume_A3": 12.3}, "guest_to_neighbours_A": {"Si": [2.34], "Cu": [2.55, 2.55, 2.56, 2.57, 2.57, 2.58, 2.59, 2.62, 2.65], "C": [3.17, 3.52, 3.65]}, "guest_Voronoi_volume_A3": 12.8, "largest_move_of_the_host_A": 0.24, "guest_Bader_charge_e": -1.12, "guest_Hirshfeld_moment_muB": 0.0, "segregation_energy_eV": -0.36}}, {"form": "in place of Cu, 1.2 Å from the plane", "such_places_per_nm2": 4.17, "r²SCAN": {"site_without_the_guest": {"neighbours": "1 Si at a mean 2.39 Å, 9 Cu at a mean 2.53 Å and 4 C at a mean 3.61 Å", "Voronoi_volume_A3": 12.3}, "guest_to_neighbours_A": {"Si": [2.34], "Cu": [2.54, 2.55, 2.56, 2.56, 2.59, 2.59, 2.59, 2.6, 2.63]}, "guest_Voronoi_volume_A3": 12.8, "largest_move_of_the_host_A": 0.29, "guest_Bader_charge_e": -1.12, "guest_Hirshfeld_moment_muB": 0.0, "segregation_energy_eV": -0.36}}, {"form": "in place of Cu, 1.1 Å from the plane (the roomiest site)", "such_places_per_nm2": 4.17, "r²SCAN": {"site_without_the_guest": {"neighbours": "9 Cu at a mean 2.54 Å, 3 Si at a mean 2.83 Å and 3 C at a mean 3.37 Å", "Voronoi_volume_A3": 12.4}, "guest_to_neighbours_A": {"Si": [2.51, 2.59, 2.95], "Cu": [2.56, 2.59, 2.59, 2.59, 2.6, 2.6, 2.69, 2.69, 2.7], "C": [3.09, 3.34, 3.39]}, "guest_Voronoi_volume_A3": 12.9, "largest_move_of_the_host_A": 0.15, "guest_Bader_charge_e": -0.94, "guest_Hirshfeld_moment_muB": 0.0, "segregation_energy_eV": -0.26}}, {"form": "in place of Cu, 1.0 Å from the plane", "such_places_per_nm2": 4.17, "r²SCAN": {"site_without_the_guest": {"neighbours": "9 Cu at a mean 2.56 Å, 3 Si at a mean 2.78 Å and 1 C at a mean 2.81 Å", "Voronoi_volume_A3": 12.4}, "guest_to_neighbours_A": {"Si": [2.49, 2.61, 3.01], "Cu": [2.55, 2.59, 2.6, 2.6, 2.6, 2.6, 2.68, 2.71, 2.72], "C": [2.82]}, "guest_Voronoi_volume_A3": 12.9, "largest_move_of_the_host_A": 0.1, "guest_Bader_charge_e": -0.92, "guest_Hirshfeld_moment_muB": 0.0, "segregation_energy_eV": -0.24}}, {"form": "in place of Cu, 3.2 Å from the plane", "such_places_per_nm2": 4.17, "r²SCAN": {"site_without_the_guest": {"neighbours": "12 Cu at a mean 2.52 Å", "Voronoi_volume_A3": 11.4}, "guest_to_neighbours_A": {"Cu": [2.54, 2.55, 2.55, 2.56, 2.56, 2.56, 2.57, 2.57, 2.58, 2.58, 2.58, 2.6]}, "guest_Voronoi_volume_A3": 12.0, "largest_move_of_the_host_A": 0.11, "guest_Bader_charge_e": -0.77, "guest_Hirshfeld_moment_muB": 0.0, "segregation_energy_eV": -0.04}}, {"form": "in place of Cu, 3.2 Å from the plane (the tightest site)", "such_places_per_nm2": 4.17, "r²SCAN": {"site_without_the_guest": {"neighbours": "12 Cu at a mean 2.53 Å", "Voronoi_volume_A3": 11.4}, "guest_to_neighbours_A": {"Cu": [2.56, 2.56, 2.56, 2.57, 2.57, 2.57, 2.57, 2.58, 2.58, 2.58, 2.58, 2.62]}, "guest_Voronoi_volume_A3": 12.1, "largest_move_of_the_host_A": 0.09, "guest_Bader_charge_e": -0.76, "guest_Hirshfeld_moment_muB": 0.0, "segregation_energy_eV": -0.02}}], "lowest_form": {"segregation_energy_eV": {"r²SCAN": -0.5, "PBEsol": -0.43, "RPBE": -0.49}, "agreement": "The methods agree on the sign. In r²SCAN, PBEsol and RPBE the interface binds the guest. They span 0.07 eV, or 14% of the largest."}, "cohesion": {"method": "The cell is parted between its two materials by 13 Å of vacuum, with a dipole correction, and relaxed. The change in the work of separation is the guest's energy on the faces less that in its lowest form at the interface (Rice and Wang's measure), so a positive one strengthens it and a negative one embrittles it. This is ideal brittle parting, with no plasticity, and it matters only as far as the guest gathers there. r²SCAN relaxed 5 of the potential's forms on the faces. The two materials stay joined at the cell's second interface.", "lab_check": "This sort missed its lab check, of the sign of a guest's effect on adhesion. With the guest in the lowest form that counted on either face, r²SCAN (in some cases r²SCAN+rVV10) had the right sign in 12 of 13 cases where it lowers a measured adhesion, and in 6 of 11 where it raises one (3 of 11 before we found values on oxides' faces unsound, and stopped counting them). With the guest kept on the wire's face those were 9 of 13 and 9 of 11. Most of the measurements are loose, and a bare face can be far more reactive than a real one.", "doubts": ["Some of these results are doubtful; see the notes after them."], "with_the_guest_on_the_face_of_the_wire": {"form": "in place of Cu, in the outermost plane of the face of Cu", "r²SCAN": {"site_without_the_guest": {"neighbours": "9 Cu at a mean 2.52 Å"}, "guest_to_neighbours_A": {"Cu": [2.56, 2.56, 2.56, 2.56, 2.56, 2.56, 2.58, 2.58, 2.58]}, "largest_move_of_the_host_A": 0.06, "guest_Bader_charge_e": -0.7, "guest_Hirshfeld_moment_muB": 0.0, "change_in_work_function_eV": 0.06, "segregation_energy_eV": -0.17}, "PBEsol": {"guest_Hirshfeld_moment_muB": 0.0}, "RPBE": {"guest_Hirshfeld_moment_muB": 0.0}, "change_in_work_of_separation_eV_per_guest": {"r²SCAN": 0.34, "PBEsol": 0.3, "RPBE": 0.4}, "at_this_coverage": {"r²SCAN": {"J_m2": 0.08, "percent_of_the_clean_work": 2.3}}, "agreement": "The methods agree on the sign. In r²SCAN, PBEsol and RPBE it raises the work of this parting, which isn't the easiest. They span 0.10 eV, or 25% of the largest."}, "with_the_guest_on_the_face_of_the_other_material": {"form": "added, 1.7 Å beyond the outermost plane of the face of SiC", "r²SCAN": {"guest_to_neighbours_A": {"Si": [2.4, 2.4, 2.4], "C": [3.02, 3.02, 3.02]}, "largest_move_of_the_host_A": 0.14, "guest_Bader_charge_e": -1.25, "guest_Hirshfeld_moment_muB": 0.03, "change_in_work_function_eV": -1.0, "segregation_energy_eV": -0.64}, "PBEsol": {"guest_Hirshfeld_moment_muB": 0.11}, "RPBE": {"guest_Hirshfeld_moment_muB": 0.07}, "change_in_work_of_separation_eV_per_guest": {"r²SCAN": -0.14, "PBEsol": -0.39, "RPBE": -0.37}, "at_this_coverage": {"r²SCAN": {"J_m2": -0.03, "percent_of_the_clean_work": -0.9}}, "agreement": "The methods agree on the sign. In r²SCAN, PBEsol and RPBE it lowers the work of separation of the interface. They span 0.25 eV, or 64% of the largest."}, "notes_on_the_results": {"doubts": ["In r²SCAN, PBEsol and RPBE, on the faces, the cell without the guest is magnetic, and the guest can change its moments.", "The clean Cu parts more easily within itself, so this isn't where the joint would break, and its own atoms may also gain by staying on the other face."]}}, "structure": {"about": "The lowest form at the interface, relaxed in r²SCAN, in Å, from the guest outwards. The interface is normal to z.", "cell": [[8.849, 2.189, 0.0], [-6.32, 6.568, 0.0], [0.0, 0.0, 24.691]], "atoms": "Pt 0.00 0.00 0.00; Si -0.01 0.00 2.33; Cu -1.30 0.74 -2.08; Cu 1.29 0.76 -2.08; Cu 0.01 -1.50 -2.08; Cu -2.56 -0.06 0.08; Cu 1.23 2.25 0.08; Cu 1.34 -2.19 0.08; Cu -1.36 2.19 0.06; Cu -1.21 -2.27 0.05; Cu 2.57 0.09 0.05; C 1.24 1.23 2.98; C 0.42 -1.70 2.98; C -1.71 0.47 2.98; Cu -0.02 2.91 -1.99; Cu -2.51 -1.48 -1.99; Cu 2.53 -1.43 -1.99; Si 2.93 0.74 2.32; Si -0.84 -2.92 2.32; Si -2.12 2.17 2.32; Si 2.11 -2.20 2.33; Si 0.82 2.94 2.33; Si -2.98 -0.75 2.32; Cu -0.01 1.46 -4.08; Cu 1.27 -0.73 -4.08; Cu 2.54 2.92 -1.96; Cu -3.80 0.74 -1.96; Cu -1.27 -0.74 -4.08; Cu 1.26 -3.66 -1.96; Cu 3.80 -2.16 0.14; Cu -2.56 2.94 -1.98; Cu 3.83 0.75 -1.98; Cu -1.26 -3.69 -1.98; Cu -3.80 2.19 0.22; C 3.36 -0.97 2.97; C -0.87 3.40 2.97; C -2.54 -2.44 2.97; Cu 2.55 1.47 -4.07; Cu -2.55 1.47 -4.07; Cu 0.00 -2.95 -4.07; Cu -5.05 0.01 0.22; Cu 5.08 -0.01 0.14; Si 1.25 1.22 4.87; Si 0.41 -1.71 4.87; Si -1.70 0.48 4.87; C -3.80 2.67 2.99; C -4.65 -0.25 2.99; Cu 1.26 3.63 -4.04; Cu 2.51 -2.91 -4.04; Cu -3.78 -0.72 -4.04; Cu 3.80 -0.72 -4.04; Cu -1.28 3.65 -4.04; Cu -2.53 -2.93 -4.04; Cu 5.06 -1.46 -1.95; Si 5.04 -1.46 2.29; C 1.67 -0.48 5.49; C -0.44 1.70 5.49; C -1.28 -1.22 5.49; Si -5.07 1.46 2.34; Si 3.36 -0.97 4.87; Si -0.86 3.40 4.87; Si -2.54 -2.44 4.87; Cu -0.01 0.00 -6.13; C 2.51 2.43 5.51; C 0.83 -3.41 5.51; C -3.38 0.97 5.51; Cu 1.25 2.19 -6.12; Cu 1.26 -2.19 -6.12; Cu -2.53 0.00 -6.12; Cu 2.53 0.01 -6.12; Cu -1.27 -2.20 -6.12; Cu -1.28 2.19 -6.12; Cu -5.06 1.46 -4.04; Cu 6.30 -2.20 0.14; Cu -6.31 2.18 0.22; Si -3.81 2.67 4.89; Si -4.65 -0.25 4.89; C 3.78 -2.67 5.50; C 4.62 0.24 5.50; Cu 3.78 -2.18 -6.11; Cu -3.81 2.19 -6.11; Si 1.67 -0.49 7.39; Si -0.44 1.70 7.39; Si -1.28 -1.22 7.39; C -6.76 1.95 2.99; Cu 5.06 0.00 -6.11; Cu -5.05 0.00 -6.12; C -0.02 0.00 8.01; Si 2.51 2.43 7.40; Si 0.83 -3.41 7.40; Si -3.39 0.97 7.40; Cu 1.25 0.73 -8.18; Cu -0.01 -1.46 -8.18; Cu -1.28 0.73 -8.18; Si -6.75 1.95 4.89; C 2.93 0.72 8.02; C 2.09 -2.19 8.02; C 0.82 2.91 8.02; C -0.86 -2.92 8.02; C -2.12 2.19 8.02; C -2.96 -0.73 8.02; Cu 2.52 -1.45 -8.18; Cu -0.02 2.92 -8.18; Cu -2.53 -1.47 -8.18; Si 3.78 -2.68 7.40; Si 4.62 0.24 7.40; C 6.72 -1.95 5.50; Cu 2.52 2.91 -8.17; Cu 1.25 -3.65 -8.17; Cu -3.80 0.73 -8.17; Cu 3.80 0.73 -8.18; Cu -1.28 -3.66 -8.17; Cu -2.55 2.93 -8.17; Cu 6.31 -2.20 -6.11; Cu -6.33 2.18 -6.11; C -5.07 1.46 8.01; C 5.04 -1.46 8.04; Cu 5.05 -1.46 -8.18; Si -0.02 0.00 9.90; Si 6.72 -1.95 7.40; Cu 1.25 -0.71 -10.24; Cu -0.03 1.45 -10.24; Cu -1.27 -0.74 -10.24; Si 2.94 0.73 9.92; Si 2.08 -2.19 9.93; Si 0.83 2.91 9.93; Si -0.86 -2.93 9.92; Si -2.13 2.19 9.92; Si -2.96 -0.73 9.93; Cu 2.53 1.46 -10.23; Cu -0.02 -2.94 -10.23; Cu -2.55 1.48 -10.23; C 1.25 1.20 10.54; C 0.39 -1.70 10.54; C -1.69 0.50 10.54; Cu 2.50 -2.89 -10.23; Cu 1.23 3.62 -10.23; Cu -3.77 -0.73 -10.23; Cu 3.79 -0.71 -10.26; Cu -1.30 3.65 -10.26; Cu -2.54 -2.94 -10.26; C 3.35 -0.98 10.56; C -0.85 3.40 10.56; C -2.54 -2.43 10.56; Si -5.07 1.46 9.93; Si 5.04 -1.46 9.94; C -4.64 -0.25 10.49; C -3.81 2.68 10.49; Cu -5.07 1.46 -10.22; Cu -0.02 0.00 -12.33; Cu 1.29 2.08 -12.28; Cu 1.13 -2.18 -12.28; Cu -2.47 0.09 -12.28; Cu 2.55 -0.03 -12.33; Cu -1.27 2.24 -12.33; Cu -1.33 -2.21 -12.33; C -6.76 1.94 10.49; Cu -3.84 2.27 -12.25; Cu 3.73 -2.14 -12.34; Cu -4.98 -0.01 -12.25; Cu 5.11 0.01 -12.34; Cu -6.39 2.11 -12.25; Cu 6.28 -2.26 -12.34"}, "run_times": ["relaxations with the learned potential PET-MAD, which propose the guest's sites, 3 runs (108 to 163 atoms): 122 to 249 s each on 16 vCPUs (AMD EPYC, Intel Xeon).", "r²SCAN relaxation, 4 runs (108 to 109 atoms): 110 to 1,784 s each on 8 vCPUs (AMD EPYC, Intel Xeon).", "r²SCAN single point, with a search for lower electronic states, in the DFT code, 5 runs (108 to 164 atoms): 41 to 193 s each on one H100.", "PBEsol stresses of the perfect crystal, for its lattice, in the DFT code (1 atoms): 4 s on 16 vCPUs (AMD EPYC).", "PBEsol single point, with a search for lower electronic states, in the DFT code, 2 runs (108 atoms): 697 to 1,369 s each on 8 vCPUs (AMD EPYC 9755, Intel Xeon).", "RPBE stresses of the perfect crystal, for its lattice, in the DFT code (1 atoms): 5 s on 16 vCPUs (AMD EPYC).", "RPBE single point, with a search for lower electronic states, in the DFT code, 2 runs (108 atoms): 755 to 1,886 s each on 8 vCPUs (Intel Xeon).", "r²SCAN relaxation, 14 runs (163 to 164 atoms): 139 to 4,285 s each on 16 vCPUs (AMD EPYC, AMD EPYC 9755, Intel Xeon, Intel Xeon 6975P-C).", "r²SCAN single point, with a search for lower electronic states, in the DFT code, 8 runs (163 atoms): 965 to 2,149 s each on 16 vCPUs (AMD EPYC, AMD EPYC 9755, Intel Xeon).", "PBEsol single point, with a search for lower electronic states, in the DFT code, 2 runs (163 atoms): 378 to 1,599 s each on 16 vCPUs (AMD EPYC, Intel Xeon).", "RPBE single point, with a search for lower electronic states, in the DFT code, 2 runs (163 atoms): 440 to 790 s each on 16 vCPUs (AMD EPYC).", "r²SCAN relaxation, 2 runs (163 atoms): 27 to 29 s each on one H100.", "r²SCAN single point, with a search for lower electronic states, in the DFT code (163 atoms): 1,606 s on 32 vCPUs (AMD EPYC).", "PBEsol single point, with a search for lower electronic states, in the DFT code, 3 runs (163 to 164 atoms): 62 to 79 s each on one H100.", "RPBE single point, with a search for lower electronic states, in the DFT code, 3 runs (163 to 164 atoms): 66 to 73 s each on one H100."]}